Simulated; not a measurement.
{"series": "Scattering at NiAl(110), with about 8 annealed adsorbed atoms on each nm²", "what_changes": "the element", "about": "These values are gathered from the members' own records, and the series may have further members that aren't given here. A pair of members is compared in the methods that have both. The methods disagree on it if two put it in opposite orders, each by more than any stated margin, and it's otherwise too close to tell if one is within that margin. Signs are counted likewise. A percentage is null where the mean size is within the margin. Agreement between methods doesn't show that they're right.", "quantities": [{"quantity": "drift_lost", "methods_and_checks": ["Plane-wave PAW DFT in the DFT code gave the probabilities with which the face reflects each Bloch state at the Fermi level of a half-infinite crystal into each other one. Boltzmann's equation then gave what that costs a current along the face, with the crystal's own band velocities and one mean free path for all states. Nothing is fitted. Structures were relaxed in r²SCAN (with rVV10 under a sheet), in cells about 1 nm wide, but for steps and ordered layers. A learned potential first relaxed any defects and roughness, and annealed or melted any cover that was laid at random, which may have ordered. All methods share those structures. Faces and their endings were chosen by their geometry, and not by their energies. drift_lost is 0 for a face that keeps every electron's velocity along it, and 1 for a diffuse one, and it passes 1 where electrons are turned back. One minus it is the specularity that gives a thick film the same resistivity under Fuchs' boundary condition on this crystal's own Fermi surface. That isn't the one that the free-electron formula would fit, nor the share that keeps its wavevector. The added resistivity times the thickness is for one such face on a film that is much thicker than the mean free path, and doesn't depend on that path. Both are means over the current's directions in the face, unless one is named. A point defect's cross-section is the rise in drift_lost over the flat bare face's, times the area for each defect. The atoms are frozen. Left out are roughness on scales beyond the cell, any conduction by surface states or by a covering layer itself, collisions while an electron lingers at the face, and a thin film's own quantised bands. This method missed its lab check. The main method differed from 14 measured rises in resistivity of thin single-crystal films, of 6 elemental metals, by a factor of 1.8 on average (all too low), with a guessed roughness or cover and the other face diffuse. In the one magnet it was over fourfold too low. It differed from 12 measured effects of covering or roughening a face by a factor of 2.0 on average, and on differences between one metal's covers did hardly better than predicting none. Nearly all of those measurements are from one laboratory. No compound has a firm check. Earlier calculations of scattering at faces missed too. For adsorbates in eight small cells, a cutoff of 570 eV, a thicker slab and a denser self-consistent mesh each moved drift_lost by at most 1.5%, four times the summed k-points by at most 3% (but one bare face's by 7%), and a deeper and finer relaxation by at most 6%. Cells 1.5 times as wide moved it by at most 3% for four rough faces and by +13% for an oxidised one, and raised four lone adsorbates' cross-sections by 0 to 23%. A smearing of 0.2 eV can itself change a face's reflections. Quantum wave packets, in tight-binding models fitted to DFT, were run on wide unrelaxed films 4 to 10 nm thick, with a lifetime of 15 fs. Their rise over the bulk's resistivity was the following multiple of this model's for the same finite film: 1.07 to 1.4 for rough Cu(111) and Cu(100), 1.4 to 1.6 for rough Rh(111), 1.6 to 2.4 for rough Mo(100), 0.8 to 0.9 for flat Cu(111), 1.2 to 1.3 for flat Rh(111), and 1.6 to 1.9 for flat Mo(100). On flat Cu(100) they gave a rise of 2 to 4%, where this model gives under 0.5%."], "members": [{"member": "flat and bare", "r²SCAN": 0.204, "PBEsol": 0.192, "LAK": 0.226}, {"member": "about 8 C atoms on each nm², laid at random and annealed", "r²SCAN": 1.065, "PBEsol": 1.06, "LAK": 1.054}, {"member": "about 8 F atoms on each nm², laid at random and annealed", "r²SCAN": 0.756, "PBEsol": 0.728, "LAK": 0.768}, {"member": "about 8 H atoms on each nm², laid at random and annealed", "note": "The two samples have the same energy within 5 meV, and are probably one ordered structure, so their mean isn't one over disorder.", "r²SCAN": 0.783, "PBEsol": 0.751, "LAK": 0.786}, {"member": "about 8 N atoms on each nm², laid at random and annealed", "note": "Of the 7 atoms that were laid on each sample, only 7 and 5 stayed. Its two samples' drift_lost differs by 0.08.", "r²SCAN": 0.888, "PBEsol": 0.881, "LAK": 0.887}, {"member": "about 8 O atoms on each nm², laid at random and annealed", "r²SCAN": 0.909, "PBEsol": 0.879, "LAK": 0.923}], "agreement": {"margin": 0.02, "all methods": {"on_each_member's_sign": {"agree": 6, "disagree": 0}, "on_each_pair's_order": {"agree": 13, "disagree": 0, "too_close_to_tell": 2}}, "PBEsol against r²SCAN": {"on_each_member's_sign": {"agree": 6, "disagree": 0}, "on_each_pair's_order": {"agree": 14, "disagree": 0, "too_close_to_tell": 1}, "mean_difference": -0.019, "mean_absolute_difference_as_percent_of_the_mean_size": 2.5, "mean_absolute_difference_in_changes_between_members_as_percent_of_their_mean_size": 4.5}, "LAK against r²SCAN": {"on_each_member's_sign": {"agree": 6, "disagree": 0}, "on_each_pair's_order": {"agree": 14, "disagree": 0, "too_close_to_tell": 1}, "mean_difference": 0.0065, "mean_absolute_difference_as_percent_of_the_mean_size": 1.4, "mean_absolute_difference_in_changes_between_members_as_percent_of_their_mean_size": 4.5}}}]}